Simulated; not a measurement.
{"formula": "V3P2", "space_group": "P4/m", "property": "electric field gradients and quadrupole couplings", "method": {"name": "r²SCAN", "program": "dft", "known_error": "In our tests on 74 crystals, none a known magnet or with a U, 83 quadrupole couplings lay typically 10% from the measured ones, but small ones can be far off, and in four salts with nearly degenerate d orbitals Fe's Mössbauer splittings were mostly 1.6 to 3 times too large."}, "notes": ["The gradients are for atoms at rest. Vzz is the tensor's principal value of largest size. A coupling is the size of eQVzz/h, for the isotope's tabulated quadrupole moment Q (Stone, IAEA, INDC(NDS)-0833, 2021). A site's number counts its element's sites in the structure's order.", "The gradients are those of the magnetic state, whose order, uneven filling of the orbitals or slight distortion can give a site a gradient or an asymmetry that the structure's symmetry forbids. Where it makes a site's atoms differ, the largest is given. An NQR line leaves out the hyperfine field of that order, which would split it.", "The remaining notes are on the crystal's structure and ground state.", "r²SCAN can give a metal moments that are too large, or that the real one lacks, and can choose the wrong order."], "caution": "Some of these results are doubtful; see the notes after them.", "values": {"sites": {"V1": {"Vzz_1e21_V_per_m2": -1.0, "asymmetry": 0.0, "Vzz_axis": "along c", "isotope": "51V", "quadrupole_coupling_size_MHz": 1.25, "highest_NQR_line_MHz": 0.268}, "V2": {"Vzz_1e21_V_per_m2": -4.13, "asymmetry": 0.0, "Vzz_axis": "along c", "isotope": "51V", "quadrupole_coupling_size_MHz": 5.19, "highest_NQR_line_MHz": 1.11}, "V3": {"Vzz_1e21_V_per_m2": -4.75, "asymmetry": 0.29, "Vzz_axis": "at right angles to c", "isotope": "51V", "quadrupole_coupling_size_MHz": 5.97, "highest_NQR_line_MHz": 1.27}, "V4": {"Vzz_1e21_V_per_m2": -4.42, "asymmetry": 0.22, "Vzz_axis": "at right angles to c (towards a neighbouring P)", "isotope": "51V", "quadrupole_coupling_size_MHz": 5.56, "highest_NQR_line_MHz": 1.18}, "V5": {"Vzz_1e21_V_per_m2": 2.31, "asymmetry": 1.0, "isotope": "51V", "quadrupole_coupling_size_MHz": 2.91, "highest_NQR_line_MHz": 0.557}, "P1": {"Vzz_1e21_V_per_m2": -1.72, "asymmetry": 0.93}, "P2": {"Vzz_1e21_V_per_m2": -2.04, "asymmetry": 0.64}}}, "structure": {"cell": {"a": 9.099, "c": 3.174}, "sites": [["V", "1a", 0, 0, 0], ["V", "1d", 0.5, 0.5, 0.5], ["V", "2e", 0, 0.5, 0], ["V", "4j", 0.3129, 0.3675, 0], ["V", "4k", 0.1043, 0.784, 0.5], ["P", "4j", 0.0868, 0.2523, 0], ["P", "4k", 0.219, 0.5444, 0.5]], "relaxed_in": "r²SCAN", "starting_structure": "a guess, made by putting other elements into another crystal's structure, and relaxing or resizing it with learned potentials"}, "ground_state": {"method": "r²SCAN", "program": "dft", "energy_above_hull_meV_per_atom": 0, "magnetic_order": "ferrimagnetic", "kind_of_order_is_decided_in_this_method": false}, "notes_on_the_results": {"notes": ["By Löwdin's projections, V2's d orbitals hold 4.02 electrons, and dxy + dx²−y² − (dxz + dyz)/2 − dz² is −0.13, with z along the axis of Vzz; V3's d orbitals hold 3.98 electrons, and dxy + dx²−y² − (dxz + dyz)/2 − dz² is −0.15, with z along the axis of Vzz; V4's d orbitals hold 4.11 electrons, and dxy + dx²−y² − (dxz + dyz)/2 − dz² is −0.19, with z along the axis of Vzz. These counts move charge from anions to cations, so they compare only between sites with like neighbours, and to about 0.03 electron. A positive imbalance makes Vzz more positive, but uneven p orbitals, which aren't counted, often outweigh it.", "At P1 and P2, a coarser mesh of k-points may change the gradient by up to a quarter, or by 0.04 × 10²¹ V/m² where it is small.", "Where the asymmetry is near 1, Vzz's sign and axis say little.", "The remaining notes are on the crystal's structure and ground state.", "The magnetic order is undecided, since the lowest states are too close to rank with confidence."]}, "run_times": {"this_property": ["r²SCAN single point with electric field gradients, 2 runs (20 atoms, spin-polarised): 54 s (324 k-points) and 1.9 min (700 k-points) on 16 vCPUs (AMD EPYC).", "r²SCAN single point (20 atoms, 320 k-points, spin-polarised): 66 s on 16 vCPUs (AMD EPYC).", "Together these used 62 vCPU-minutes."]}}